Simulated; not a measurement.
{"formula": "C4H6O6Zn", "space_group": "P2_1/c", "property": "relaxed structure and formation energy", "method": {"name": "r²SCAN+rVV10", "program": "dft", "known_error": "On molecular and organic crystals with hydrogen in our tests, none with a Hubbard U, it put 14 formation energies 0.1 eV per atom below their measured enthalpies, and made volumes 5% too small, on average. Its competing phases and elements may have used any of our builds. Put on one zero, their energies agreed within 0.13 meV per atom in nine of ten, but about one magnetic run in fifty ended in another state."}, "notes": ["The hull is built from a list of measured and predicted phases of these elements, in the same method. Most of those were relaxed by a learned potential and then loosely by DFT, which in a few left the potential's cell as it was.", "The formation energy leaves out zero-point energy, which matters with so much hydrogen.", "An organic compound can lie far above the hull and still keep, since its bonds change only over high barriers.", "The groups are judged by their atoms' distances, and leave out bonds to metals.", "A label such as H1 counts that element's sites, in the structure's order.", "The formation energy is relative to hcp Zn, H₂ molecules, graphite and O₂ molecules.", "Our list of phases has no other structure of this formula, so none was compared.", "The gap in r²SCAN+rVV10 is typically 20 to 30% too narrow, by our tests."], "structure": {"cell": {"a": 3.319, "b": 10.155, "c": 8.812, "beta": 95.94}, "sites": [["Zn", "2a", 0, 0, 0], ["H", "4e", 0.1684, 0.1308, 0.5645], ["H", "4e", 0.4478, 0.2084, 0.9231], ["H", "4e", 0.5248, 0.6773, 0.3923], ["C", "4e", 0.0854, 0.0558, 0.4794], ["C", "4e", 0.1627, 0.0804, 0.3191], ["O", "4e", 0.0524, 0.5084, 0.7234], ["O", "4e", 0.335, 0.1869, 0.288], ["O", "4e", 0.502, 0.1396, 0.0051]], "relaxed_in": "r²SCAN+rVV10", "before_relaxation": {"source": "a measured one from the Crystallography Open Database", "space_group": "P2_1/c", "cell": {"a": 3.397, "b": 10.344, "c": 8.808, "beta": 95.55}, "sites": [["Zn", "2a", 0, 0, 0], ["H", "4e", 0.1413, 0.1206, 0.5462], ["H", "4e", 0.4703, 0.1939, 0.9151], ["H", "4e", 0.4838, 0.6892, 0.4019], ["C", "4e", 0.074, 0.0528, 0.4757], ["C", "4e", 0.1513, 0.0795, 0.3153], ["O", "4e", 0.0429, 0.5057, 0.7189], ["O", "4e", 0.3185, 0.1821, 0.2866], ["O", "4e", 0.4934, 0.1368, 0.0046]]}}, "values": {"formation_energy_eV_per_atom": -0.921, "energy_above_hull_meV_per_atom": 121, "cohesive_energy_eV_per_atom": 4.66, "band_gap_eV": 3.2, "gap_is_direct": false, "least_direct_gap_eV": 3.23, "density_g_per_cm3": 2.42, "volume_Å3_per_atom": 8.69, "magnetic_order": "none", "covalent_groups_of_non_metals_per_formula_unit": {"C4H2O4": 1, "H2O": 2}, "dimensions_of_bonding": 2, "is_polar": false, "nearest_neighbours_Å": {"H–O": 0.99, "H–C": 1.08, "C–O": 1.26, "Zn–O": 1.96}, "neighbours": {"Zn": "6 O (2 at 1.96 and 4 at 2.18 Å) [ZnO₆ octahedron, uneven bonds, angles 81 to 99°]", "H1": "1 C at 1.08 Å", "H2 and H3": "1 O at 0.99 to 1.01 Å, facing 1 O at 1.61 to 1.70 Å (O–H···O 158 to 176°)", "C1": "1 H at 1.08 Å and 2 C at 1.33 and 1.48 Å (C–C–C 122°)", "C2": "2 O at 1.26 and 1.27 Å (125° apart) and 1 C at 1.48 Å", "O1": "1 C at 1.26 Å and 1 Zn at 1.96 Å (C–O–Zn 129°)", "O2": "1 C at 1.27 Å", "O3": "2 H at 0.99 and 1.01 Å (111° apart) and 2 Zn at 2.18 Å (Zn–O–Zn 99°)"}, "shortest_distances_of_other_pairs_Å": {"Zn–Zn": 3.32}, "lowest_mixture_of_other_formulas": [{"formula": "H2O", "space_group": "R-3", "share_of_atoms": 0.529, "formation_energy_eV_per_atom": -1.067, "structure_is_from": "the Materials Project"}, {"formula": "ZnCO3", "space_group": "R-3c", "share_of_atoms": 0.294, "formation_energy_eV_per_atom": -1.623, "structure_is_from": "the Materials Project"}, {"formula": "C", "share_of_atoms": 0.176}], "energy_above_that_mixture_meV_per_atom": 121}, "measured": ["Measured at 298 K: a = 3.397 Å, b = 10.344 Å, c = 8.808 Å and β = 95.55° (Friščić and Fábián, CrystEngComm, 2009; COD 7200849). The relaxed volume is 4.1% smaller. In the measured cell, the relaxed fractional coordinates put every atom but H within 0.08 Å of its measured place, and every H within 0.21 Å. A measured place of H is often rough, above all where it was found with X-rays, which hardly see H and put it too near the atom that it is bonded to.", "Measured: volume 9.06 Å³/atom (298 K, diffraction)."], "notes_on_the_results": {"notes": ["DFT reaches this structure both by itself and after a learned potential has taken the relaxation's first steps. No distortion of lower symmetry was looked for, except any that an order of spins or orbitals brings, so the crystal may be unstable against one.", "Through its 6 O, Zn shares edges with 2 Zn. That count leaves out C.", "The strongest bonds, judged by their lengths, form layers, and the shortest contact between those is H–O at 1.61 Å. Between atoms other than H it is O–O at 2.62 Å.", "The relaxed crystal is itself among the listed phases, and the Materials Project or the COD lists a sample in its space group.", "No moments survive from a start with parallel spins.", "The band gap is indirect, from a point near k = (0.44, 0, −0.4) to a point near k = (0, 0, 0.39). The least direct gap lies at the zone-boundary point k = (0, 0.5, 0.5). Here k is in the reciprocal axes of the conventional cell."]}, "run_times": {"relaxation_and_ground_state": ["The learned potential PET-MAD, first guess at the structure, which DFT may not use (34 atoms): 12 s on 4 vCPUs (Intel Xeon).", "r²SCAN+rVV10 single point, 2 runs (34 atoms, 40 k-points, spin-polarised): 9 to 10 s each on 16 vCPUs (AMD EPYC).", "r²SCAN+rVV10 relaxation, 4 runs (34 atoms): from 10 s (20 k-points, 8 steps) to 17 s (132 k-points, 2 steps) on 16 vCPUs (AMD EPYC), summing to 54 s.", "r²SCAN+rVV10 single point with band energies, 3 runs (34 atoms, 40 k-points): from 9 s (bands at 46 k-points) to 11 s (bands at 30 k-points) on 16 vCPUs (AMD EPYC), summing to 31 s.", "Together these used 29 vCPU-minutes."]}}